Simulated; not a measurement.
{"formula": "Li5AlO4", "space_group": "Pbca", "property": "point defect", "of": {"defect": "interstitial Li"}, "method": {"name": "DD-RSH-CAM supercell at one k-point, with the atoms held where r²SCAN left them after a search in PBEsol, and corrected for its size", "program": "VASP 6.6.1, with our DFT code for the band gap and the permittivities, and pydefect 0.10.1 for the correction"}, "notes": ["Charges from +1 to −1 were calculated, in a supercell of 80 atoms whose images lie 8.9 Å apart. There, at one mean-value k-point, away from Γ, VASP relaxed seven defect structures with PBEsol, and then, with r²SCAN, the best at each charge that the defect held. A relaxation stops, often at its first step in the second functional, once it is predicted to gain under 4 meV more in the first or 8 meV in the second, and that gain is counted. One that runs out of steps may have up to 50 meV left. The size correction (after Kumagai and Oba) uses a static permittivity of 6.5 to 7.0 by axis.", "Only its likeliest places were calculated, so a lower one may have been missed. Only the nearest neighbours are listed, so longer bonds may be left out.", "In our tests on nine oxides of Zn, Cd or main-group metals, DD-RSH-CAM's gap was always wider than the measured one, by 0.7 eV on average. So this gap may be too wide, and levels may lie nearer one edge or both than is given.", "The remaining notes are on the crystal's structure and ground state.", "The gap in r²SCAN is typically 20 to 30% too narrow, by our tests."], "caution": "Some of these results are doubtful; see the notes after them.", "values": {"host_band_gap_eV": 9.12, "stable_charges": [1, 0], "further_charges_may_be_stable": true, "transition_levels": [{"charges": "+1/0", "above_valence_band_eV": null, "below_conduction_band_eV": null}]}, "structure": {"cell": {"a": 8.909, "b": 9.066, "c": 9.032}, "sites": [["Li", "8c", 0.0992, 0.1445, 0.1269], ["Li", "8c", 0.1026, 0.6589, 0.8816], ["Li", "8c", 0.1315, 0.621, 0.1466], ["Li", "8c", 0.1384, 0.1018, 0.3856], ["Li", "8c", 0.1669, 0.6196, 0.6058], ["Al", "8c", 0.1162, 0.123, 0.8559], ["O", "8c", 0.0005, 0.2425, 0.9632], ["O", "8c", 0.0061, 0.5104, 0.7474], ["O", "8c", 0.2321, 0.243, 0.7519], ["O", "8c", 0.2387, 0.038, 0.9855]], "relaxed_in": "r²SCAN", "starting_structure": "a calculated one from the Materials Project"}, "ground_state": {"method": "r²SCAN", "program": "our DFT code", "energy_above_hull_meV_per_atom": 0, "magnetic_order": "none"}, "notes_on_the_results": {"notes": ["VASP then ran DD-RSH-CAM on three of the defect's structures and on the perfect cell, with the atoms held. Those are the states that were stable in r²SCAN or might become so, and the hybrid hasn't tested any other charge. The valence-band top is the perfect cell's highest level, moved by r²SCAN's step from its k-point to the true top, and the gap of 9.1 eV is DD-RSH-CAM's by our DFT code. DD-RSH-CAM's share of exact exchange falls from 100% at short range to 37% at long range, which is the inverse of the crystal's electronic permittivity, and is half way between at 0.4 Å.", "As the Fermi level rises through the gap, the defect's charge goes from +1 to 0. (+1/0) isn't settled: at a charge of 0, the search for a trapped electron found only one that has at most a quarter of its orbital on any one atom, and whose depth this method can't give. Such a carrier can still be a small polaron that one atom shares with its neighbours. By r²SCAN or r²SCAN+rVV10, with the self-interaction taken out, most that we examined had over two thirds of their orbital on seven atoms. It isn't known whether the defect can turn negative.", "Counting from the valence-band top, the study from r²SCAN's energies, in HSE06's gap of 6.6 eV, has (+1/0) not settled.", "At a charge of +1, it has 4 O at 1.90 to 2.00 Å and 5 Li at 2.18 to 2.30 Å.", "In DD-RSH-CAM some of the charge is in a band at a charge of 0, so that state is left out.", "These further numbers aren't settled. A state at a charge of 0 isn't counted, since some of the charge is in a band. If it is counted, then by DD-RSH-CAM's own states, at +1, 0 and −1, (+1/0) lies 0.56 eV below the conduction-band bottom. The energy of an electron in a wide orbital depends on the cell. At its one k-point, the perfect crystal's lowest empty level lies 0.52 eV above the conduction-band bottom, and the electron gains up to 0.73 eV by exchange with itself."], "on_the_method": {"known_error": "This sort of defect wasn't checked systematically, but donors' levels deeper than 0.1 eV were 0.4 eV from measured ones on average, and anion vacancies' 0.2 eV."}}, "run_times": {"this_property": ["Our DFT code, r²SCAN DFPT permittivity and Born charges with their ground state (80 atoms, 3×3×3 k-mesh, further k-points of its own for the field's response): 38 s on 16 vCPUs (AMD EPYC).", "Our DFT code, RPA@r²SCAN dielectric matrix at one q-point with its ground state (80 atoms, 1 k-point, 3,043 empty bands, 100 eV screening cutoff): 1.9 min on 16 vCPUs (AMD EPYC).", "Our DFT code, DD-RSH-CAM single point (80 atoms, 8 k-points): 1.7 min on 32 vCPUs (AMD EPYC).", "Our DFT code, r²SCAN single point (80 atoms, 3×3×3 k-mesh): 9 s on 16 vCPUs (AMD EPYC).", "Our DFT code, HSE06 single point (80 atoms, 8 k-points): 1.8 min on 32 vCPUs (AMD EPYC).", "Our DFT code, r²SCAN single point with band energies (80 atoms, 36 k-points, bands at 4 k-points): 13 s on 16 vCPUs (AMD EPYC).", "Our DFT code, r²SCAN DFPT Γ-point phonons, permittivity and Born charges with their ground state (80 atoms, 3×3×3 k-mesh, further k-points of its own for the field's response): 3.8 min on 16 vCPUs (AMD EPYC).", "pydefect, finite-size charge corrections, 12 runs: 2 to 4 s each on 4 vCPUs, summing to 33 s.", "Its runs, timed or not, include those on the perfect crystal, and the semilocal search for the defect's structures."]}}